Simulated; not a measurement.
{"formula": "CuCo3(PO4)4", "space_group": "Pm", "property": "electric field gradients and quadrupole couplings", "method": {"name": "r²SCAN+U (U = 3 eV on Cu and 2.3 eV on Co)", "program": "dft", "known_error": "In our tests on 74 crystals, none a known magnet or with a U, 83 quadrupole couplings lay typically 10% from the measured ones, but small ones can be far off, and in four salts with nearly degenerate d orbitals Fe's Mössbauer splittings were mostly 1.6 to 3 times too large."}, "notes": ["The gradients are for atoms at rest. Vzz is the tensor's principal value of largest size. A coupling is the size of eQVzz/h, for the isotope's tabulated quadrupole moment Q (Stone, IAEA, INDC(NDS)-0833, 2021). A site's number counts its element's sites in the structure's order.", "The remaining notes are on the crystal's structure and ground state.", "In our tests on oxides, the gap in r²SCAN with a U missed measured ones by 0.5 eV on average, and was about as often too wide as too narrow.", "r²SCAN+U can choose the wrong magnetic order, or give one to a crystal that really has none."], "caution": "Some of these results are doubtful; see the notes after them.", "values": {"sites": {"Cu": {"Vzz_1e21_V_per_m2": -18.6, "asymmetry": 0.47, "Vzz_axis": "at 80° to its shortest bond (to O)", "isotope": "63Cu", "quadrupole_coupling_size_MHz": 99.0, "highest_NQR_line_MHz": 51.3}, "Co1": {"Vzz_1e21_V_per_m2": 12.5, "asymmetry": 0.22, "isotope": "59Co", "quadrupole_coupling_size_MHz": 127, "highest_NQR_line_MHz": 27.2}, "Co2": {"Vzz_1e21_V_per_m2": 17.1, "asymmetry": 0.78, "isotope": "59Co", "quadrupole_coupling_size_MHz": 174, "highest_NQR_line_MHz": 34.8}, "Co3": {"Vzz_1e21_V_per_m2": 12.1, "asymmetry": 0.34, "isotope": "59Co", "quadrupole_coupling_size_MHz": 122, "highest_NQR_line_MHz": 25.9}, "P1": {"Vzz_1e21_V_per_m2": -1.12, "asymmetry": 0.94}, "P2": {"Vzz_1e21_V_per_m2": -0.85, "asymmetry": 0.59}, "P3": {"Vzz_1e21_V_per_m2": -2.82, "asymmetry": 0.92}, "P4": {"Vzz_1e21_V_per_m2": -2.5, "asymmetry": 0.14}, "O1": {"Vzz_1e21_V_per_m2": 9.23, "asymmetry": 0.33, "isotope": "17O", "quadrupole_coupling_size_MHz": 5.72, "highest_NQR_line_MHz": 1.68}, "O2": {"Vzz_1e21_V_per_m2": -12.8, "asymmetry": 0.83, "isotope": "17O", "quadrupole_coupling_size_MHz": 7.9, "highest_NQR_line_MHz": 2.15}, "O3": {"Vzz_1e21_V_per_m2": 9.42, "asymmetry": 0.34, "isotope": "17O", "quadrupole_coupling_size_MHz": 5.83, "highest_NQR_line_MHz": 1.71}, "O4": {"Vzz_1e21_V_per_m2": 11.3, "asymmetry": 0.85, "isotope": "17O", "quadrupole_coupling_size_MHz": 7.0, "highest_NQR_line_MHz": 1.9}, "O5": {"Vzz_1e21_V_per_m2": 9.75, "asymmetry": 0.1, "isotope": "17O", "quadrupole_coupling_size_MHz": 6.04, "highest_NQR_line_MHz": 1.81}, "O6": {"Vzz_1e21_V_per_m2": 8.9, "asymmetry": 0.16, "isotope": "17O", "quadrupole_coupling_size_MHz": 5.51, "highest_NQR_line_MHz": 1.64}, "O7": {"Vzz_1e21_V_per_m2": 9.35, "asymmetry": 0.27, "isotope": "17O", "quadrupole_coupling_size_MHz": 5.79, "highest_NQR_line_MHz": 1.71}, "O8": {"Vzz_1e21_V_per_m2": 9.03, "asymmetry": 0.09, "isotope": "17O", "quadrupole_coupling_size_MHz": 5.59, "highest_NQR_line_MHz": 1.67}, "O9": {"Vzz_1e21_V_per_m2": -11.8, "asymmetry": 0.63, "isotope": "17O", "quadrupole_coupling_size_MHz": 7.29, "highest_NQR_line_MHz": 2.05}, "O10": {"Vzz_1e21_V_per_m2": -8.45, "asymmetry": 0.75, "isotope": "17O", "quadrupole_coupling_size_MHz": 5.23, "highest_NQR_line_MHz": 1.44}, "O11": {"Vzz_1e21_V_per_m2": 9.29, "asymmetry": 0.41, "isotope": "17O", "quadrupole_coupling_size_MHz": 5.75, "highest_NQR_line_MHz": 1.67}, "O12": {"Vzz_1e21_V_per_m2": -7.87, "asymmetry": 0.9, "isotope": "17O", "quadrupole_coupling_size_MHz": 4.87, "highest_NQR_line_MHz": 1.31}}}, "structure": {"cell": {"a": 4.823, "b": 5.852, "c": 9.723, "beta": 92.43}, "sites": [["Cu", "1a", 0.0799, 0, -0.0218], ["Co", "1a", 0.3995, 0, 0.5075], ["Co", "1b", 0.5094, 0.5, 0.0693], ["Co", "1b", 0.9004, 0.5, 0.5495], ["P", "1a", 0.5441, 0, 0.1834], ["P", "1a", 0.8569, 0, 0.6801], ["P", "1b", 0.0276, 0.5, 0.8771], ["P", "1b", 0.325, 0.5, 0.376], ["O", "1a", 0.167, 0, 0.6561], ["O", "1a", 0.2276, 0, 0.1518], ["O", "1a", 0.5789, 0, 0.3409], ["O", "1a", 0.8225, 0, 0.8364], ["O", "1b", 0.0865, 0.5, 0.7238], ["O", "1b", 0.2647, 0.5, 0.2223], ["O", "1b", 0.6405, 0.5, 0.4046], ["O", "1b", 0.7229, 0.5, 0.901], ["O", "2c", 0.1946, 0.3019, 0.9514], ["O", "2c", 0.1831, 0.2953, 0.448], ["O", "2c", 0.6772, 0.2129, 0.1207], ["O", "2c", 0.6977, 0.2039, 0.6123]], "relaxed_in": "r²SCAN+U (U = 3 eV on Cu and 2.3 eV on Co)", "starting_structure": "a calculated one from the Materials Project"}, "ground_state": {"method": "r²SCAN+U", "program": "dft", "energy_above_hull_meV_per_atom": 84, "magnetic_order": "antiferromagnetic", "kind_of_order_is_decided_in_this_method": false}, "notes_on_the_results": {"notes": ["By Löwdin's projections, Cu's d orbitals hold 9.16 electrons, and dxy + dx²−y² − (dxz + dyz)/2 − dz² is −0.72, with z along the axis of Vzz. These counts move charge from anions to cations, so they compare only between sites with like neighbours, and to about 0.03 electron. A positive imbalance makes Vzz more positive, but uneven p orbitals, which aren't counted, often outweigh it.", "The gradients are those of the magnetic state, whose order, uneven filling of the orbitals or slight distortion can give a site a gradient or an asymmetry that the structure's symmetry forbids. Where it makes a site's atoms differ, the largest is given. Vzz runs from −8.45 to −8.16 at O10 and from −7.87 to −7.62 at O12. An NQR line leaves out the hyperfine field of that order, which would split it.", "Where the asymmetry is near 1, Vzz's sign and axis say little.", "The remaining notes are on the crystal's structure and ground state.", "The crystal's relaxation moved far from the starting structure.", "In its magnetic order, a distortion shifts atoms by up to 0.01 Å, which is averaged out in the structure that is given.", "The electrons with a U may settle in several states, and this is the lowest that a search found in this cell."]}, "run_times": {"this_property": ["r²SCAN+U single point with electric field gradients (48 atoms, 96 k-points, spin-polarised): 3.5 min on 16 vCPUs (AMD EPYC).", "r²SCAN+U single point (48 atoms, 96 k-points, spin-polarised): 4.7 min on 16 vCPUs (AMD EPYC).", "Together these used 2.2 vCPU-hours."]}}